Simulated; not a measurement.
{"material": "amorphous Si₃₆Mg₂₅La₂₄Al₁₅ oxynitride with 8% N", "family": "silicate glasses and oxynitrides", "design": {"base": "Si", "second": "Al", "second_percent": 15, "third": "La", "third_percent": 24, "fourth": "Mg", "fourth_percent": 25, "nitrogen": 8}, "nominal_atomic_percent": {"Al": 6.01, "La": 9.62, "Mg": 10.02, "N": 4.79, "O": 55.13, "Si": 14.43}, "method": "One cell of this glass, which learned potentials quenched from the melt and DFT then relaxed. One cell's values scatter about the glass's. Springs kept the hot anions from pairing. So fast a quench leaves more disorder than a real glass has, and the composition may really crystallise or unmix. VASP then calculated the cells in r²SCAN+rVV10 at one k-point, without spin. A cell counts as relaxed if no force is over 0.15 eV/Å. A learned potential proposes how the ions follow a strain or a field, and directions in which it slides are pinned. That can leave one cell's modulus a fifth too high. The moduli are Voigt's averages, an upper bound. Neighbours are counted within 1.32 times the cation's usual distance to its three nearest anions, and their means are over the cations. The mean bond length averages each kind of bond's median. The formation energy is from the elements' crystals and molecules, whose runs had their own cutoff and k-meshes, with no correction. The electrons' responses are plain r²SCAN's. The spectrum is of independent electrons on a finer mesh, with the empty bands raised by HSE06's shift. Tauc's line is fitted where α is 30,000 to 200,000 per cm, and no gap is given where it ends well below the cells' lowest transitions. The index is at 633 nm, from ε∞ in a finite field, with that spectrum's dispersion.", "check_against_measurements": {"summary": "Against measurements on dense films and bulk glasses of oxides and oxynitrides, this method's mean error, and its root-mean-square error in a change, were: density 1% low and 5% (45 cases); Young's modulus 18% low and 21% (29 cases); index 1% high and 3% (34 cases); dielectric constant κ 3% low and 37% (76 cases); Tauc gap 13% low and 23% (31 cases, and 1 with no value). Over amorphous materials of all sorts, they were 1% high and 2% for 50 bond lengths, and 1% high and 13% for 53 coordination numbers. No formation energy or thermal conductivity was compared.", "properties": {"density": {"bar": "met", "least_change_taken_as_resolved": "12%"}, "Young's modulus": {"bar": "missed, with an error in a change of 21% (23% among films), against a bar of 11% and 64% for predicting no change", "least_change_taken_as_resolved": "26%"}, "refractive index": {"bar": "missed, with an error in a change of 4.1% among films, against a bar of 3.5% and 19% for predicting no change", "least_change_taken_as_resolved": "7%"}, "dielectric constant κ": {"bar": "missed, with an error in a change of 37% (45% among films), against a bar of 15% and 90% for predicting no change", "least_change_taken_as_resolved": "45%"}, "Tauc gap": {"bar": "missed, with an error in a change of 23%, against a bar of 9% and 39% for predicting no change", "least_change_taken_as_resolved": "26%"}, "mean bond length": {"bar": "missed, with an error in a change of 2.7% among films, against a bar of 2% and 22% for predicting no change", "least_change_taken_as_resolved": "4%"}, "mean coordination number": {"bar": "missed, with an error in a change of 13% (15% among films), against a bar of 10% and 69% for predicting no change", "least_change_taken_as_resolved": "17%"}}}, "atoms_in_the_cell": {"Al": 6, "La": 9, "Mg": 10, "N": 5, "O": 55, "Si": 15}, "density_g_per_cm3": 3.789, "youngs_modulus_gpa": 89.302, "mean_coordination": 4.8, "mean_bond_length_angstrom": 2.025, "formation_energy_ev_per_atom": -3.05, "bulk_modulus_gpa": 72.394, "shear_modulus_gpa": 34.495, "failures": [], "structure_from_the_learned_potential": {"cubic_cell_side_angstrom": 11.005, "positions_angstrom": {"Al": [[6.836, 3.844, 2.308], [4.919, 10.73, 10.678], [5.905, 5.155, 8.351], [6.559, 6.453, 0.412], [6.422, 0.929, 5.824], [4.455, 2.596, 4.127]], "La": [[2.86, 5.382, 6.932], [7.756, 10.355, 8.544], [7.427, 4.238, 5.579], [7.651, 9.857, 2.204], [4.081, 4.815, 10.889], [2.045, 8.396, 4.147], [9.639, 8.401, 5.756], [3.428, 0.236, 7.098], [0.491, 3.45, 1.219]], "Mg": [[5.389, 7.994, 8.85], [0.156, 1.461, 8.628], [1.992, 6.628, 1.447], [5.827, 2.4, 8.643], [10.978, 10.841, 2.884], [10.427, 5.489, 4.098], [8.697, 3.586, 9.365], [1.174, 2.747, 5.14], [10.423, 6.731, 9.187], [1.815, 9.688, 0.761]], "N": [[8.498, 0.134, 0.25], [2.141, 1.036, 5.527], [10.603, 5.952, 1.975], [0.843, 10.349, 7.221], [5.852, 6.247, 9.771]], "O": [[4.462, 4.087, 8.516], [2.62, 4.873, 2.106], [5.708, 9.799, 9.457], [3.905, 9.505, 0.522], [4.362, 1.286, 9.87], [2.65, 6.111, 4.624], [1.293, 6.502, 8.418], [6.05, 0.365, 0.807], [9.37, 4.197, 0.263], [7.862, 1.843, 5.309], [10.455, 7.665, 10.862], [6.4, 10.47, 4.856], [5.802, 7.894, 4.879], [8.769, 10.642, 6.309], [9.724, 4.381, 5.716], [5.973, 4.948, 1.232], [8.216, 6.51, 0.789], [10.66, 1.83, 10.612], [3.553, 7.671, 8.25], [0.126, 7.146, 4.886], [4.94, 1.78, 5.58], [2.656, 6.766, 10.639], [0.998, 8.198, 1.884], [0.853, 4.189, 3.819], [9.884, 2.695, 7.917], [3.536, 7.521, 2.277], [2.251, 10.387, 2.678], [7.1, 3.929, 7.962], [10.368, 10.677, 9.378], [9.099, 0.161, 3.63], [9.807, 5.139, 8.313], [3.792, 1.735, 2.757], [2.418, 3.178, 10.713], [1.054, 1.647, 2.639], [2.535, 0.763, 0.599], [7.231, 2.157, 9.989], [5.985, 7.979, 1.14], [10.117, 8.423, 8.143], [8.375, 4.68, 2.781], [5.642, 5.979, 6.747], [3.868, 9.56, 5.386], [0.305, 9.998, 4.648], [5.109, 9.499, 2.944], [1.501, 8.97, 9.505], [10.565, 1.344, 5.483], [5.884, 3.589, 3.75], [0.043, 10.548, 0.955], [2.026, 1.234, 8.934], [7.926, 6.64, 5.634], [7.41, 2.358, 1.644], [6.269, 0.793, 7.554], [0.996, 3.955, 6.859], [9.453, 8.532, 2.369], [6.764, 8.33, 7.376], [3.175, 3.697, 4.652]], "Si": [[10.125, 0.326, 10.937], [6.539, 7.261, 6.185], [10.486, 7.64, 1.46], [10.387, 4.094, 7.203], [9.106, 5.331, 1.41], [2.378, 4.79, 3.725], [2.491, 0.925, 2.31], [7.313, 1.363, 0.4], [5.234, 9.393, 4.582], [2.792, 1.679, 10.254], [2.28, 7.496, 9.228], [0.764, 0.139, 5.747], [4.575, 8.558, 1.694], [0.241, 9.534, 8.526], [9.065, 0.743, 5.145]]}}, "structure_relaxed_by_dft": {"cubic_cell_side_angstrom": 10.987, "positions_angstrom": {"Al": [[6.845, 3.839, 2.314], [4.918, 10.707, 10.651], [5.867, 5.147, 8.312], [6.555, 6.448, 0.405], [6.448, 0.92, 5.849], [4.468, 2.582, 4.159]], "La": [[2.821, 5.362, 6.942], [7.781, 10.24, 8.54], [7.398, 4.22, 5.564], [7.628, 9.899, 2.23], [4.08, 4.82, 10.883], [2.065, 8.386, 4.143], [9.672, 8.357, 5.749], [3.457, 0.211, 7.12], [0.501, 3.435, 1.237]], "Mg": [[5.352, 7.969, 8.832], [0.149, 1.575, 8.653], [1.941, 6.608, 1.463], [5.825, 2.381, 8.61], [10.985, 10.813, 2.857], [10.376, 5.463, 4.062], [8.627, 3.635, 9.347], [1.177, 2.717, 5.142], [10.334, 6.752, 9.19], [1.81, 9.666, 0.743]], "N": [[8.478, 0.163, 0.193], [2.16, 1.019, 5.56], [10.602, 5.959, 1.933], [0.912, 10.158, 7.145], [5.853, 6.227, 9.744]], "O": [[4.41, 4.104, 8.489], [2.613, 4.855, 2.109], [5.718, 9.753, 9.456], [3.892, 9.484, 0.499], [4.349, 1.264, 9.815], [2.658, 6.088, 4.626], [1.221, 6.513, 8.411], [6.037, 0.393, 0.793], [9.375, 4.183, 0.246], [7.88, 1.837, 5.325], [10.387, 7.735, 10.843], [6.392, 10.489, 4.81], [5.851, 7.894, 4.821], [8.753, 10.587, 6.272], [9.694, 4.367, 5.693], [5.982, 4.936, 1.232], [8.215, 6.494, 0.748], [10.673, 1.851, 10.618], [3.52, 7.615, 8.248], [0.141, 7.109, 4.83], [4.981, 1.816, 5.635], [2.611, 6.729, 10.631], [0.973, 8.208, 1.89], [0.839, 4.176, 3.821], [9.804, 2.714, 7.921], [3.51, 7.507, 2.261], [2.257, 10.356, 2.662], [7.05, 3.914, 7.919], [10.394, 10.727, 9.311], [9.122, 0.211, 3.605], [9.746, 5.164, 8.289], [3.825, 1.703, 2.787], [2.424, 3.177, 10.673], [1.079, 1.646, 2.657], [2.553, 0.774, 0.605], [7.173, 2.267, 10.019], [5.98, 7.963, 1.143], [10.025, 8.454, 8.174], [8.385, 4.686, 2.77], [5.621, 5.97, 6.705], [3.893, 9.511, 5.399], [0.314, 9.982, 4.609], [5.079, 9.501, 2.925], [1.487, 8.957, 9.521], [10.579, 1.314, 5.53], [5.886, 3.583, 3.755], [0.042, 10.533, 0.931], [1.997, 1.201, 8.918], [7.938, 6.625, 5.626], [7.431, 2.337, 1.686], [6.303, 0.745, 7.575], [0.961, 3.929, 6.882], [9.393, 8.52, 2.395], [6.727, 8.313, 7.349], [3.157, 3.656, 4.654]], "Si": [[10.118, 0.344, 10.89], [6.536, 7.244, 6.151], [10.442, 7.66, 1.462], [10.327, 4.1, 7.192], [9.107, 5.328, 1.383], [2.374, 4.764, 3.732], [2.516, 0.915, 2.318], [7.305, 1.396, 0.395], [5.244, 9.384, 4.557], [2.788, 1.667, 10.225], [2.239, 7.472, 9.227], [0.799, 0.093, 5.749], [4.561, 8.54, 1.678], [0.246, 9.518, 8.506], [9.079, 0.738, 5.144]]}}, "run_times": ["melt and quench on the learned potential PET-MAD-S 1.6 (with VASP's single points, to correct its pressure), 6 runs (97 to 102 atoms): 5,806 to 7,554 s each on 4 vCPUs (AMD EPYC).", "r²SCAN+rVV10 relaxation in VASP, 6 runs (97 to 102 atoms): 272 to 1,803 s each on 16 vCPUs (AMD EPYC, Intel Xeon).", "r²SCAN response to a field in VASP, 4 runs (100 to 102 atoms): 1,334 to 2,084 s each on 16 vCPUs (AMD EPYC, Intel Xeon).", "r²SCAN+rVV10 force constants in VASP, 4 runs (100 to 102 atoms): 662 to 1,043 s each on 16 vCPUs (AMD EPYC, Intel Xeon).", "r²SCAN+rVV10 elastic constants in VASP, 6 runs (97 to 102 atoms): 820 to 1,444 s each on 16 vCPUs (AMD EPYC, Intel Xeon).", "HSE06 levels in VASP, 4 runs (100 to 102 atoms): 109 to 336 s each on 16 vCPUs (AMD EPYC, Intel Xeon).", "r²SCAN optical spectrum in VASP, 4 runs (100 to 102 atoms): 424 to 919 s each on 16 vCPUs (AMD EPYC, Intel Xeon)."]}